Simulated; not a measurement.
{"formula": "CaRhPtSi2", "space_group": "I-4m2", "property": "relaxed structure and formation energy", "method": {"name": "r²SCAN", "program": "dft", "known_error": "On alloys and other crystals with few anions or none in our tests, it missed measured formation enthalpies by 0.05 eV per atom and volumes by 1.5% on average. Its competing phases and elements may have used any of our builds. Put on one zero, their energies agreed within 0.13 meV per atom in nine of ten, but about one magnetic run in fifty ended in another state."}, "notes": ["A learned potential took the relaxation's first steps, and DFT finished it. No distortion of lower symmetry was looked for, except any that an order of spins or orbitals brings, so the crystal may be unstable against one.", "The values with spin–orbit coupling rest on a further run, with no atom moved. All the others leave it out.", "The hull is built from a list of measured and predicted phases of these elements, in the same method. Most of those were relaxed by a learned potential and then loosely by DFT, which in a few left the potential's cell as it was.", "In our tests the cohesive energies of 22 transition metals missed by 0.4 eV per atom on average, and a compound carries its elements' errors in proportion.", "The states at the Fermi level are averaged over about 0.1 eV.", "The formation energy is relative to fcc Ca, fcc Rh, fcc Pt and diamond Si.", "Our list of phases has no other structure of this formula, so none was compared."], "values": {"formation_energy_eV_per_atom": -1.012, "energy_above_hull_meV_per_atom": 28, "cohesive_energy_eV_per_atom": 5.52, "band_gap_eV": 0.0, "states_at_fermi_level_per_eV_per_atom": 0.47, "unenhanced_sommerfeld_coefficient_mJ_per_K2_per_mol_of_atoms": 1.1, "density_g_per_cm3": 7.79, "volume_Å3_per_atom": 16.81, "magnetic_order": "none", "formation_energy_with_spin_orbit_eV_per_atom": -1.005, "band_gap_with_spin_orbit_eV": 0.0, "states_at_fermi_level_with_spin_orbit_per_eV_per_atom": 0.44, "dimensions_of_bonding": 3, "is_polar": false, "nearest_neighbours_Å": {"Pt–Si": 2.42, "Rh–Si": 2.42, "Ca–Si": 3.13}, "neighbours": {"Ca": "8 Si at 3.13 Å, 4 Rh at 3.25 Å and 4 Pt at 3.25 Å", "Rh": "4 Si at 2.42 Å, 4 Pt at 2.88 Å and 4 Ca at 3.25 Å", "Pt": "4 Si at 2.42 Å, 4 Rh at 2.88 Å and 4 Ca at 3.25 Å", "Si": "2 Rh at 2.42 Å, 2 Pt at 2.42 Å, 1 Si at 2.45 Å and 4 Ca at 3.13 Å"}, "lowest_mixture_of_other_formulas": [{"formula": "Ca2RhPt3Si4", "space_group": "P-4m2", "share_of_atoms": 0.667, "formation_energy_eV_per_atom": -1.036, "structure_is_from": "Alexandria"}, {"formula": "CaRh2Si2", "space_group": "I4/mmm", "share_of_atoms": 0.333, "formation_energy_eV_per_atom": -1.046, "structure_is_from": "the Materials Project"}], "energy_above_that_mixture_meV_per_atom": 28}, "structure": {"cell": {"a": 4.075, "c": 10.122}, "sites": [["Ca", "2a", 0, 0, 0], ["Rh", "2c", 0, 0.5, 0.25], ["Pt", "2d", 0, 0.5, 0.75], ["Si", "4e", 0, 0, 0.3787]], "relaxed_in": "r²SCAN", "before_relaxation": {"source": "a calculated one from the Alexandria database", "space_group": "I-4m2", "cell": {"a": 4.093, "c": 10.192}, "sites": [["Ca", "2a", 0, 0, 0], ["Rh", "2c", 0, 0.5, 0.25], ["Pt", "2d", 0, 0.5, 0.75], ["Si", "4e", 0, 0, 0.3801]]}}, "notes_on_the_results": {"notes": ["No lower state came from starting with parallel or opposed spins."]}, "run_times": {"relaxation_and_ground_state": ["The learned potential PET-MAD, first guess at the structure, which DFT may not use (5 atoms): 12 s on 4 vCPUs (AMD EPYC).", "r²SCAN single point, 10 runs: from 7 s (5 atoms, 400 k-points, light settings) to 29 s (10 atoms, 200 k-points, spin-polarised, light settings) on 4 vCPUs (AMD EPYC), summing to 2.1 min.", "r²SCAN single point (10 atoms, 288 k-points, spin-polarised, light settings): 15 s on 16 vCPUs (AMD EPYC).", "r²SCAN relaxation (5 atoms, 512 k-points, 5 steps): 16 s on 4 vCPUs (AMD EPYC).", "r²SCAN single point with band energies (5 atoms, 512 k-points, bands at 284 k-points): 22 s on 4 vCPUs (AMD EPYC).", "r²SCAN single point with density of states (5 atoms, 243 k-points, 1,944-point k-mesh for the density of states): 15 s on 4 vCPUs (AMD EPYC).", "r²SCAN+SOC single point with density of states (5 atoms, 243 k-points, 1,944-point k-mesh for the density of states): 15 s on 16 vCPUs (AMD EPYC).", "Together these used 21 vCPU-minutes."]}}